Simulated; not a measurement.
{"formula": "RuAs2", "space_group": "Pnnm", "property": "relaxed structure and ground state", "method": {"name": "optB88-vdW", "program": "VASP 6.6.1", "in_general": "The crystal is relaxed with density functional theory in VASP, a plane-wave PAW code, using optB88-vdW, a nonlocal van der Waals functional, with spin. DFT starts from a learned potential's guess (PET-MAD or PET-OMat) where that lies near the starting structure, and from the starting structure too where the guess goes far. A few collinear magnetic orders are tried wherever a moment survives, and the relaxation keeps the starting symmetry unless such an order lowers it. All this is at 0 K, for perfectly ordered crystals, without zero-point energy, spin–orbit coupling or a Hubbard U. VASP gives the energies, forces and stresses, and our own optimiser moves the atoms and the cell, with the stress corrected for the finite cutoff."}, "structure": {"cell": {"a": 5.482, "b": 6.253, "c": 3.024}, "sites": [["Ru", "2a", 0, 0, 0], ["As", "4g", 0.171, 0.3658, 0]], "relaxed_in": "optB88-vdW", "starting_structure": "a measured one from the Crystallography Open Database", "before_relaxation": {"space_group": "Pnnm", "cell": {"a": 5.428, "b": 6.183, "c": 2.968}, "sites": [["Ru", "2a", 0, 0, 0], ["As", "4g", 0.17, 0.3666, 0]]}}, "values": {"volume_Å3_per_atom": 17.28, "density_g_per_cm3": 8.04, "formation_energy_eV_per_atom": -0.357, "band_gap_eV": 0.43, "least_direct_gap_eV": 0.76, "magnetic_order": "none"}, "measured": ["Measured at an unlisted temperature: a = 5.428 Å, b = 6.183 Å and c = 2.968 Å (Acta Chemica Scandinavica A 31, 253, 1977; COD 9009914). The relaxed volume is 4.1% larger. In the measured cell, the relaxed fractional coordinates put every atom within 0.01 Å of its measured place."], "notes_on_the_results": {"notes": ["Relaxed RuAs₂: space group Pnnm, 6 atoms in the primitive cell, 17.28 Å³ per atom, 8.04 g/cm³", "Neighbours: Ru has 6 As (2 at 2.47 and 4 at 2.50 Å) and 2 Ru at 3.02 Å [RuAs₆ octahedron, angles 74 to 106°]. As has 3 Ru (1 at 2.47 and 2 at 2.50 Å) and 1 As at 2.52 Å.", "Formation energy: −0.357 eV per atom, from hcp Ru (space group P6_3/mmc) and grey As (space group R-3m).", "Magnetism: no moments survive from a start with parallel spins.", "Band gap (optB88-vdW): 0.43 eV, indirect, from a point near k = (0.5, 0.5, 0.16) to a point near k = (0, 0, 0.25). The least direct gap is 0.76 eV, at a point near k = (0, 0.25, 0.26). Here k is in the reciprocal axes of the conventional cell."]}, "run_times": {"this_calculation": ["VASP, optB88-vdW single point, 3 runs (6 atoms): from 21 s (54 k-points, spin-polarised, light settings) to 41 s (200 k-points) on 16 vCPUs (AMD EPYC), summing to 86 s.", "The learned potential PET-OMat, finite-difference Hessian to precondition DFT's relaxation (6 atoms): 7 s on 4 vCPUs (Intel Xeon).", "VASP, optB88-vdW relaxation (6 atoms, 90 k-points, 3 steps): 77 s on 16 vCPUs (Intel Xeon).", "VASP, optB88-vdW single point with band energies (6 atoms, 200 k-points, bands at 299 k-points): 3.0 min on 16 vCPUs (AMD EPYC).", "Together these used 92 vCPU-minutes."]}}